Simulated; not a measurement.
{"series": "Capture at the levels of Sc_Si–V_Si in 4H-SiC", "what_changes": "the charge", "about": "These values are gathered from the members' own records, and the series may have further members that aren't given here. A pair of members is compared in the methods that have both. The methods disagree on it if two put it in opposite orders, each by more than any stated margin, and it's otherwise too close to tell if one is within that margin. Signs are counted likewise. A percentage is null where the mean size is within the margin. Agreement between methods doesn't show that they're right.", "quantities": [{"quantity": "the level above the valence band, in eV", "methods_and_checks": ["DFT, in supercells of 120 to 224 sites, with the screened hybrid HSE06, r²SCAN with 1/ε∞ of exact exchange (DD-r²SCAN), the middle-range hybrid HISS and plain r²SCAN. Each has its own band edges and its own curves, along the line between the two charges' minima. A small v is a vacancy. HSE06's levels passed their lab check, missing 55 measured ones, mostly in Si, Ge and GaN, by 0.13 eV on average (10% of the gap), while HISS's and r²SCAN's failed it. HSE06's differences within a host missed by 0.14 eV, nearly their own mean size, its only three in oxides were about 0.4 eV too shallow, and no gate oxide or silicon nitride was checked."], "members": [{"member": "(+1/0)", "note": "It lies on the quasi-cubic site of Si and the quasi-cubic site of Si. Its own record has further notes. It's outside the gap in r²SCAN.", "HSE06": 0.09, "DD-r²SCAN": 0.26, "HISS": 0.32, "r²SCAN": -0.15}, {"member": "(0/-1)", "note": "It lies on the quasi-cubic site of Si and the quasi-cubic site of Si. Its own record has further notes.", "HSE06": 1.58, "DD-r²SCAN": 1.71, "HISS": 1.55, "r²SCAN": 1.47}, {"member": "(-1/-2)", "note": "It lies on the quasi-cubic site of Si and the quasi-cubic site of Si. Its own record has further notes.", "HSE06": 2.7, "DD-r²SCAN": 2.78, "HISS": 2.74, "r²SCAN": 2.48}], "agreement": {"margin": 0.03, "all methods": {"on_each_pair's_order": {"agree": 3, "disagree": 0}}, "DD-r²SCAN against HSE06": {"on_each_member's_sign": {"agree": 3, "disagree": 0}, "on_each_pair's_order": {"agree": 3, "disagree": 0}, "mean_difference": 0.127, "mean_absolute_difference_as_percent_of_the_mean_size": 8.7, "mean_absolute_difference_in_changes_between_members_as_percent_of_their_mean_size": 3.4}, "HISS against HSE06": {"on_each_member's_sign": {"agree": 3, "disagree": 0}, "on_each_pair's_order": {"agree": 3, "disagree": 0}, "mean_difference": 0.08, "mean_absolute_difference_as_percent_of_the_mean_size": 6.9, "mean_absolute_difference_in_changes_between_members_as_percent_of_their_mean_size": 10.0}, "r²SCAN against HSE06": {"on_each_pair's_order": {"agree": 3, "disagree": 0}, "mean_difference": -0.19, "mean_absolute_difference_as_percent_of_the_mean_size": 13.0, "mean_absolute_difference_in_changes_between_members_as_percent_of_their_mean_size": 5.0}}}, {"quantity": "the mean of the two charges' relaxation energies, in eV", "methods_and_checks": ["DFT, in supercells of 120 to 224 sites, with the screened hybrid HSE06, r²SCAN with 1/ε∞ of exact exchange (DD-r²SCAN), the middle-range hybrid HISS and plain r²SCAN. Each has its own band edges and its own curves, along the line between the two charges' minima. A small v is a vacancy. These missed their lab check: 20 in HSE06, mostly in GaN, were too large by 0.17 eV on average (53% of their mean), as an offset and not a factor, though changes within a host were good to 28%."], "members": [{"member": "(+1/0)", "note": "It lies on the quasi-cubic site of Si and the quasi-cubic site of Si. Its own record has further notes. r²SCAN's rests on an extended curve.", "HSE06": 0.4, "DD-r²SCAN": 0.42, "HISS": 0.51, "r²SCAN": 0.25}, {"member": "(0/-1)", "note": "It lies on the quasi-cubic site of Si and the quasi-cubic site of Si. Its own record has further notes.", "HSE06": 0.36, "DD-r²SCAN": 0.36, "HISS": 0.4, "r²SCAN": 0.31}, {"member": "(-1/-2)", "note": "It lies on the quasi-cubic site of Si and the quasi-cubic site of Si. Its own record has further notes.", "HSE06": 0.41, "DD-r²SCAN": 0.41, "HISS": 0.47, "r²SCAN": 0.34}], "agreement": {"margin": 0.03, "all methods": {"on_each_member's_sign": {"agree": 3, "disagree": 0}, "on_each_pair's_order": {"agree": 0}}, "DD-r²SCAN against HSE06": {"on_each_member's_sign": {"agree": 3, "disagree": 0}, "on_each_pair's_order": {"disagree": 0}, "mean_difference": 0.00667, "mean_absolute_difference_as_percent_of_the_mean_size": 1.7, "mean_absolute_difference_in_changes_between_members_as_percent_of_their_mean_size": 40.0}, "HISS against HSE06": {"on_each_member's_sign": {"agree": 3, "disagree": 0}, "on_each_pair's_order": {"disagree": 0}, "mean_difference": 0.07, "mean_absolute_difference_as_percent_of_the_mean_size": 17.9, "mean_absolute_difference_in_changes_between_members_as_percent_of_their_mean_size": 140.0}, "r²SCAN against HSE06": {"on_each_member's_sign": {"agree": 3, "disagree": 0}, "on_each_pair's_order": {"agree": 0}, "mean_difference": -0.09, "mean_absolute_difference_as_percent_of_the_mean_size": 23.1, "mean_absolute_difference_in_changes_between_members_as_percent_of_their_mean_size": 200.0}}}, {"quantity": "the classical barrier to capturing an electron, in eV, where the level is in the gap and the curves give one under 2.5", "methods_and_checks": ["DFT, in supercells of 120 to 224 sites, with the screened hybrid HSE06, r²SCAN with 1/ε∞ of exact exchange (DD-r²SCAN), the middle-range hybrid HISS and plain r²SCAN. Each has its own band edges and its own curves, along the line between the two charges' minima. A small v is a vacancy. These missed their lab check: half of 16 in HSE06 were 0.12 to 2.3 eV where the measured activation energy is under 0.09, so a high one doesn't show that the real capture is slow."], "members": [{"member": "(+1/0)", "note": "It lies on the quasi-cubic site of Si and the quasi-cubic site of Si. Its own record has further notes. HSE06's is over 2.5."}, {"member": "(0/-1)", "note": "It lies on the quasi-cubic site of Si and the quasi-cubic site of Si. Its own record has further notes."}, {"member": "(-1/-2)", "note": "It lies on the quasi-cubic site of Si and the quasi-cubic site of Si. Its own record has further notes.", "HSE06": 0.0, "DD-r²SCAN": 0.06, "r²SCAN": 0.04}]}, {"quantity": "the classical barrier to capturing a hole, in eV, where the level is in the gap and the curves give one under 2.5", "methods_and_checks": ["DFT, in supercells of 120 to 224 sites, with the screened hybrid HSE06, r²SCAN with 1/ε∞ of exact exchange (DD-r²SCAN), the middle-range hybrid HISS and plain r²SCAN. Each has its own band edges and its own curves, along the line between the two charges' minima. A small v is a vacancy. These missed their lab check: half of 16 in HSE06 were 0.12 to 2.3 eV where the measured activation energy is under 0.09, so a high one doesn't show that the real capture is slow."], "members": [{"member": "(+1/0)", "note": "It lies on the quasi-cubic site of Si and the quasi-cubic site of Si. Its own record has further notes. DD-r²SCAN's rests on an extended curve.", "HSE06": 0.06, "DD-r²SCAN": 0.01, "HISS": 0.02}, {"member": "(0/-1)", "note": "It lies on the quasi-cubic site of Si and the quasi-cubic site of Si. Its own record has further notes."}, {"member": "(-1/-2)", "note": "It lies on the quasi-cubic site of Si and the quasi-cubic site of Si. Its own record has further notes. HSE06's is over 2.5."}]}]}